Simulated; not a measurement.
{"step": "IrO2* → IrO* + O*", "face": "Ir(211)", "about": "Part of a network of reactions for the thermal atomic layer deposition of Ir on itself. The slab was cut from the crystal at rev-vdW-DF2's lattice (a = 3.859 Å), and is 8.5 Å thick, with its lowest 50% of atoms held. It has (111) terraces three atoms wide, between (100) steps. In rev-vdW-DF2's tests of this slab with Cl, CO and an adatom, a finer k-mesh than the energies' moved an energy of adsorption by up to 0.008 eV (0.4%), a wider cell (where the site was the same) by 0.009 eV (0.5%), and more held layers by 0.02 eV (1.2%), where the percentages are of those energies' mean size.", "method": "Plane-wave PAW DFT in our DFT code. rev-vdW-DF2 made the structures and vibrations, from starts that learned potentials proposed, and r²SCAN+rVV10, optB88-vdW and RPBE are single points on those structures. optB88-vdW is close kin to rev-vdW-DF2, so their agreement shows little, and RPBE has no dispersion, so it binds large fragments too weakly. A star marks what is adsorbed. Each fragment is alone in its cell on a clean face, where a film that grows is crowded and rough. Energies are electronic, with no zero-point energy unless they say so. The slab is Ir72, with its lowest 36 atoms held, in a cell of 1.09 nm² by 25 Å, with a dipole correction. Its k-mesh is 2×2 shifted for structures and 3×3 shifted for energies, which are extrapolated from a Gaussian smearing of 0.2 eV. Each energy had a search for lower electronic states. rev-vdW-DF2's also tested for a magnet, and the other methods have spin only where it found one. Wavenumbers are with the slab held still, so by the reduced mass the stretch of a bond to one of its atoms is too low, by up to about half where that atom is much the lighter. Reactants and products are each at their lowest found, and apart, from runs that aren't among those timed here. Atoms count as bonded within 1.22 times the sum of their covalent radii plus 0.1 Å, and hollows of different stacking aren't told apart.", "search": "The learned potential PET-MAD began 18 scans and 40 guesses with the bonds half made, and refined the lowest, which it also tried at 24 other places. Another learned potential climbed from 32 copies of the lowest tops. DFT tried 2 of the lowest paths, and a lower one may exist. Moves between sites and conformers are taken to be faster than the step. One calculator jumped between all these structures, which is the likely cause of any warning on its trajectory's energy.", "known_errors": ["Against 15 barriers of small molecules on Ru, Rh, Ir and NiAl, derived from measurements (three are those of functionals that match molecular beams, one of them RPBE), the mean absolute error was 0.41 eV (46% of the mean size) in rev-vdW-DF2, 0.50 (55%) in r²SCAN+rVV10, 0.35 (39%) in optB88-vdW and 0.16 (18%) in RPBE. On average rev-vdW-DF2 put the 7 from the gas 0.56 eV (77%) too low, the 5 splittings on the surface 0.29 eV (31%) too low and the 3 recombinations 0.28 eV (22%) too high. In rev-vdW-DF2, 29 differences between them of over 0.2 eV (0.87 on average) were 58% off, and 86% had the right sign. So rev-vdW-DF2 missed our pass mark (0.2 eV and 25%, with differences under 50% off and 85% right in sign). RPBE met it. Trends between faces are barely tested. No measured case had a halogen, a precursor or a large ligand, or was on Mo or a silicide.", "In all 26 whole reactions that were checked against tabulated enthalpies (of metal halides, carbonyls and RuO₄), all four methods put the way from the gaseous precursor to the film too far uphill, by a mean 1.6 to 1.9 eV a molecule (47% to 57% of the mean size). Their spread doesn't show this error, and how it's shared among the steps is unknown.", "A random 162 steps were searched again on PET-MAD alone, about three times as hard and from another seed. In rev-vdW-DF2 its top was over 0.1 eV lower (about 14% of a typical barrier) in 24, and that much higher in 11. Only 10 of the lower ones were converged saddles that lead to the products, and those were at most 0.5 eV lower.", "As a test of the program alone, VASP made r²SCAN+rVV10 single points on the same structures for 1099 steps of smaller fragments without spin. Its barriers differed from our DFT code's by a mean 0.004 eV (0.6% of their mean size), and by at most 0.03."], "outcome": "The top is a saddle that was converged on DFT's forces, with a negative curvature along its mode. DFT relaxations from its two sides gave the structures before and after it. Those could stop at 0.05 eV/Å, so either may be a shelf and no true minimum.", "top_above_the_reactants_eV": {"rev-vdW-DF2": 0.36, "r²SCAN+rVV10": 0.49, "optB88-vdW": 0.35, "RPBE": 0.12, "range": "0.37 eV, 112% of their mean size (0.14 eV without RPBE)"}, "reaction_energy_eV": {"rev-vdW-DF2": -0.89, "r²SCAN+rVV10": -0.86, "optB88-vdW": -0.9, "RPBE": -1.19, "range": "0.33 eV, 34% of their mean size (0.04 eV without RPBE)", "signs": "agree"}, "rates": {"about": "By transition-state theory, at kT/h over the highest in free energy of the top and the two sides, with no tunnelling, diffusion or count of equivalent paths. Where two fragments meet, a constant is per site, and is to be multiplied by both coverages. The adsorbate's atoms vibrate harmonically on a rigid slab, with imaginary modes and those under 50 cm⁻¹ raised to that, which understates the entropy of what is loosely bound.", "°C": [200, 300, 400], "forward": {"rev-vdW-DF2_zero_point_change_to_the_top_eV": -0.02, "rev-vdW-DF2_prefactor_over_the_top_at_300_°C_per_s": "1.2e+13", "log10_rate_constant_per_s": {"rev-vdW-DF2": [9.4, 10.1, 10.6], "r²SCAN+rVV10": [8.0, 9.0, 9.6], "optB88-vdW": [9.5, 10.2, 10.6], "RPBE": [12.0, 12.2, 12.4], "range": [4.0, 3.2, 2.8], "range_without_RPBE": [1.5, 1.2, 1.0]}}, "backward": {"rev-vdW-DF2_zero_point_change_to_the_top_eV": -0.02, "rev-vdW-DF2_prefactor_over_the_top_at_300_°C_per_s": "3.6e+12", "log10_rate_constant_per_s": {"rev-vdW-DF2": [-0.7, 1.7, 3.3], "r²SCAN+rVV10": [-1.7, 0.8, 2.6], "optB88-vdW": [-0.6, 1.7, 3.3], "RPBE": [-1.2, 1.2, 2.9], "range": [1.1, 0.9, 0.7], "range_without_RPBE": [1.1, 0.9, 0.7]}}}, "in_rev-vdW-DF2": {"apart": {"IrO2*": "Ir to 5 Ir; O to 1 Ir; O to 2 Ir", "IrO*": "Ir to 5 Ir", "O*": "O to 2 Ir"}, "along_the_path": {"before": {"eV_against_the_top_on_the_structures_mesh": 0.0, "parting_Ir1–O3_Å": 2.24, "bonded": "Ir to 5 Ir; O to 2 Ir"}, "top": {"eV_against_the_top_on_the_structures_mesh": 0.0, "parting_Ir1–O3_Å": 2.44, "bonded": "Ir to 5 Ir; O to 2 Ir"}, "after": {"eV_against_the_top_on_the_structures_mesh": -0.27, "parting_Ir1–O3_Å": 3.23, "bonded": "Ir to 5 Ir; O to 3 Ir"}}, "at_the_top": {"bonds_to_the_slab_Å": {"Ir1–Ir(s)": [2.57, 2.57, 2.64, 2.64, 2.74], "O3–Ir(s)": [2.0, 2.0]}, "own_bonds_Å": {"Ir1–O2": 1.73}, "bader_charge_e": -0.69, "bader_charges_e": {"Ir1": 0.66, "O2": -0.61, "O3": -0.74}, "work_function_eV": {"clean": 5.53, "with_it": 6.03}, "d_band_centre_of_the_bonded_atoms_when_clean_eV": -2.1, "largest_move_of_a_slab_atom_Å": 0.13, "wavenumbers_cm-1": "63i 87 115 140 164 196 329 539 879", "structure_Å": "Ir1 0.00 0.00 0.79; O2 0.48 0.59 2.34; O3 -1.46 -1.79 1.55; Ir(s) -1.01 1.00 -1.35; Ir(s) 1.18 -0.79 -1.35; Ir(s) 1.47 1.80 -0.66; Ir(s) -0.29 -2.53 0.12; Ir(s) -2.42 -0.79 0.12"}}, "run_times": ["a search for a fragment's poses with the learned potential PET-MAD (75 atoms): 360 s on 16 vCPUs (AMD EPYC).", "a search for a step's saddles with the learned potential PET-MAD (75 atoms): 438 s on 16 vCPUs (AMD EPYC).", "rev-vdW-DF2 search for a saddle and its ends in our DFT code, with the learned potential PET-MAD choosing the steps (75 atoms): 760 s on 16 vCPUs (Intel Xeon).", "rev-vdW-DF2 relaxation of a slab in our DFT code (72 atoms): 37 s on 16 vCPUs (AMD EPYC).", "rev-vdW-DF2 single point on a slab in our DFT code, with a search for lower electronic states, 3 runs (72 to 75 atoms): 23 to 341 s each on 16 vCPUs (AMD EPYC).", "r²SCAN+rVV10 single point on a slab in our DFT code, with a search for lower electronic states, 2 runs (72 to 75 atoms): 120 to 381 s each on 16 vCPUs (AMD EPYC, Intel Xeon).", "optB88-vdW single point on a slab in our DFT code, with a search for lower electronic states, 2 runs (72 to 75 atoms): 48 to 62 s each on 16 vCPUs (AMD EPYC, Intel Xeon).", "RPBE single point on a slab in our DFT code, with a search for lower electronic states, 2 runs (72 to 75 atoms): 37 to 139 s each on 16 vCPUs (AMD EPYC, Intel Xeon).", "searches for saddles and their ends with a learned potential, and not DFT (75 atoms): 18 s on one shared H100.", "rev-vdW-DF2 force constants of an adsorbate by finite differences in our DFT code (75 atoms): 417 s on 16 vCPUs (AMD EPYC)."]}